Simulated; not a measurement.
{"formula": "HfTa2Nb2", "space_group": "R-3m", "property": "Bader charges", "method": {"name": "r²SCAN, with Bader's analysis of the density", "program": "our DFT code", "known_error": "In our tests on over 100 crystals, our DFT code's and VASP's mean charges of an element differed by 0.01 e in the median, and by about 0.3 e at most, in perchlorates, where our DFT code's match a calculation with all the electrons."}, "notes": ["A Bader charge is not an oxidation state: in a salt it's usually smaller, and in an alloy it also counts how the atoms share the space.", "Our own script averages the atoms' charges, and gives any maximum of the density on a bond between two like atoms of a non-metal or metalloid to those atoms.", "Electrons between the atoms, as in an electride, count as an atom's unless the density has a maximum there.", "The values leave out spin–orbit coupling."], "values": {"mean_charges_e": {"Hf": 0.89, "Ta": -0.3, "Nb": -0.14}, "mean_basin_volumes_Å3": {"Hf": 16.0, "Ta": 20.3, "Nb": 18.6}}, "structure": {"cell": {"a": 4.745, "c": 14.414}, "sites": [["Hf", "3a", 0, 0, 0], ["Ta", "6c", 0, 0, 0.205], ["Nb", "6c", 0, 0, 0.4072]], "relaxed_in": "r²SCAN", "starting_structure": "a calculated one from the Alexandria database"}, "ground_state": {"method": "r²SCAN", "program": "our DFT code", "energy_above_hull_meV_per_atom": 47, "magnetic_order": "none"}, "run_times": {"this_property": ["Our DFT code, r²SCAN single point with Bader charges (5 atoms, 11×11×11 k-mesh): 26 s on 4 vCPUs (AMD EPYC)."]}}